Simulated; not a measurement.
{"formula": "W2RhPt5", "space_group": "Amm2", "property": "optical response and colour of a metal", "method": {"name": "r²SCAN", "program": "dft", "known_error": "In our tests on 21 metals, its reflectance near 633 nm missed the measured one by 4 percentage points in the median, but by 19 to 28 in copper, TiN and AuAl₂, and in an earlier test by 38 in VN."}, "notes": ["The spectrum is that of independent particles, without local fields or spin–orbit coupling. The free electrons' damping isn't calculated, but taken as 0.1 eV. The transitions between bands are smeared by 0.1 eV, and their lifetimes, which would smooth peaks and dips, are left out.", "A reflectance is a flat surface's at normal incidence, and the colour is that of its mirror reflection in daylight. They and ε are means over polarisations. The film is free-standing and has that mean ε, and the sunlight is AM1.5G. The sphere is far smaller than the wavelength, and a value for a range is a mean over photon energy. The dip is the lowest clear local minimum from 390 to 750 nm, and its place is only rough.", "The lowest plasmon is taken as the first energy at which ε₁ rises through zero with an ε₂ under 2, or under 5 if that zero is sharp."], "values": {"unscreened_plasma_energy_of_free_electrons_eV": 3.83, "least_unscreened_plasma_energy_over_polarisations_eV": 2.46, "polarisation_of_plasmon_and_onset": "along c", "lowest_plasmon_eV": null, "interband_onset_eV": null, "reflectance_percent": {"450 nm": 61, "550 nm": 58, "633 nm": 60, "650 nm": 61}, "permittivity_at_633_nm": {"ε1": 5.8, "ε2": 36}, "dip_in_reflectance": {"wavelength_nm": 520, "reflectance_percent": 58}, "interband_ε2": {"0.5 eV": 62, "0.75 eV": 65, "1 eV": 42, "1.25 eV": 47, "1.5 eV": 37, "2 eV": 35, "3 eV": 37, "5 eV": 8.7}, "colour_CIELAB": {"L*": 81, "a*": 2, "b*": -2, "C*": 3}, "sunlight_absorbed_by_an_opaque_piece_percent": 37, "daylight_through_a_10_nm_film_percent": 12, "width_of_hyperbolic_range_eV": 0.0, "absorption_of_a_small_sphere_in_water_um2_per_um3": {"400 to 700 nm": 7.0, "700 to 1350 nm": 3.0}, "mean_interband_ε2_from_800_to_2500_nm": 51}, "structure": {"cell": {"a": 4.591, "b": 5.488, "c": 9.576}, "sites": [["W", "2a", 0, 0, 0], ["W", "2b", 0.5, 0, 0.3367], ["Rh", "2a", 0, 0, 0.4943], ["Pt", "2b", 0.5, 0, 0.8394], ["Pt", "4d", 0, 0.2431, 0.2526], ["Pt", "4e", 0.5, 0.2444, 0.0822]], "relaxed_in": "r²SCAN", "starting_structure": "a calculated one from the Open Quantum Materials Database"}, "ground_state": {"method": "r²SCAN", "program": "dft", "energy_above_hull_meV_per_atom": 65, "magnetic_order": "none"}, "notes_on_the_results": {"notes": ["The free electrons' plasma energy is 3.83 eV (2.5 along a, 4.3 along b and 4.4 along c). The plasmon is given for light polarised along c, where the crystal conducts best. That polarisation's ε₁ first rises through zero at 0.47 eV, but with an ε₂ of 78 that is too damped to count as a plasmon. That polarisation has no plasmon up to 24 eV.", "Up to 8 eV, the mean ε₂ of the transitions between bands has local peaks of 70 at 0.6 eV and 38 at 2.9 eV. For light polarised along c, the ε₂ of the transitions between bands is already over 1 at 0.3 eV, the lowest energy that is looked at, so no onset is given.", "At 633 nm, depending on the polarisation, it reflects 65% along a, 59% along b and 57% along c, a contrast of 8 points.", "The absorption of a small sphere of it in water has no strong, clear peak between 0.5 and 5 eV, but rises to 54 μm² per μm³ by 5 eV. The sphere's plasmon needs ε₁ near −3.5 and a small ε₂.", "From 0.64 eV to 0.99 eV, ε₁ is negative for one polarisation and positive for another, and that is the widest of several such stretches. But to count as hyperbolic it has to be larger in size than ε₂ in both, and no such range is 0.05 eV wide. Within that stretch it comes nearest at 0.88 eV, where ε is 33 + 43i along a, −9.0 + 57i along b and −3.6 + 54i along c."]}, "run_times": {"this_property": ["r²SCAN single point with independent-particle optics (8 atoms, 504 k-points, 252-point k-mesh for the optics, 147 bands, k·p interpolation between the k-points): 4.2 min on 4 vCPUs (Intel Xeon)."]}}